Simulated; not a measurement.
{"material": "amorphous Si₇₆Al₂₄ oxynitride with 43% N", "family": "silicate glasses and oxynitrides", "design": {"base": "Si", "second": "Al", "second_percent": 24, "third": null, "third_percent": 0, "fourth": null, "fourth_percent": 0, "nitrogen": 43}, "nominal_atomic_percent": {"Al": 9.42, "N": 26.12, "O": 34.62, "Si": 29.84}, "method": "One cell of this glass, which learned potentials quenched from the melt and DFT then relaxed. One cell's values scatter about the glass's. Springs kept the hot anions from pairing. So fast a quench leaves more disorder than a real glass has, and the composition may really crystallise or unmix. VASP then calculated the cells in r²SCAN+rVV10 at one k-point, without spin. A cell counts as relaxed if no force is over 0.15 eV/Å. A learned potential proposes how the ions follow a strain or a field, and directions in which it slides are pinned. That can leave one cell's modulus a fifth too high. The moduli are Voigt's averages, an upper bound. Neighbours are counted within 1.32 times the cation's usual distance to its three nearest anions, and their means are over the cations. The mean bond length averages each kind of bond's median. The formation energy is from the elements' crystals and molecules, whose runs had their own cutoff and k-meshes, with no correction. The electrons' responses are plain r²SCAN's. The spectrum is of independent electrons on a finer mesh, with the empty bands raised by HSE06's shift. Tauc's line is fitted where α is 30,000 to 200,000 per cm, and no gap is given where it ends well below the cells' lowest transitions. The index is at 633 nm, from ε∞ in a finite field, with that spectrum's dispersion.", "check_against_measurements": {"summary": "Against measurements on dense films and bulk glasses of oxides and oxynitrides, this method's mean error, and its root-mean-square error in a change, were: density 1% low and 5% (45 cases); Young's modulus 18% low and 21% (29 cases); index 1% high and 3% (34 cases); dielectric constant κ 3% low and 37% (76 cases); Tauc gap 13% low and 23% (31 cases, and 1 with no value). Over amorphous materials of all sorts, they were 1% high and 2% for 50 bond lengths, and 1% high and 13% for 53 coordination numbers. No formation energy or thermal conductivity was compared.", "properties": {"density": {"bar": "met", "least_change_taken_as_resolved": "12%"}, "Young's modulus": {"bar": "missed, with an error in a change of 21% (23% among films), against a bar of 11% and 64% for predicting no change", "least_change_taken_as_resolved": "26%"}, "refractive index": {"bar": "missed, with an error in a change of 4.1% among films, against a bar of 3.5% and 19% for predicting no change", "least_change_taken_as_resolved": "7%"}, "dielectric constant κ": {"bar": "missed, with an error in a change of 37% (45% among films), against a bar of 15% and 90% for predicting no change", "least_change_taken_as_resolved": "45%"}, "Tauc gap": {"bar": "missed, with an error in a change of 23%, against a bar of 9% and 39% for predicting no change", "least_change_taken_as_resolved": "26%"}, "mean bond length": {"bar": "missed, with an error in a change of 2.7% among films, against a bar of 2% and 22% for predicting no change", "least_change_taken_as_resolved": "4%"}, "mean coordination number": {"bar": "missed, with an error in a change of 13% (15% among films), against a bar of 10% and 69% for predicting no change", "least_change_taken_as_resolved": "17%"}}}, "atoms_in_the_cell": {"Al": 9, "N": 25, "O": 34, "Si": 29}, "density_g_per_cm3": 2.908, "youngs_modulus_gpa": 168.882, "mean_coordination": 4.132, "mean_bond_length_angstrom": 1.727, "formation_energy_ev_per_atom": -2.113, "static_dielectric_constant": 7.255, "refractive_index": 1.782, "tauc_gap_ev": 5.534, "bulk_modulus_gpa": 117.814, "shear_modulus_gpa": 66.959, "electronic_dielectric_constant": 3.113, "hse06_gap_between_levels_at_gamma_ev": 5.098, "failures": [], "structure_from_the_learned_potential": {"cubic_cell_side_angstrom": 10.376, "positions_angstrom": {"Al": [[7.307, 8.351, 0.19], [4.357, 1.137, 9.852], [8.393, 2.752, 3.367], [0.903, 9.273, 3.651], [3.97, 5.602, 7.102], [9.32, 8.462, 5.747], [3.147, 5.888, 0.003], [0.041, 5.197, 2.696], [5.154, 2.044, 5.152]], "N": [[3.422, 2.966, 2.091], [6.688, 6.62, 1.094], [4.937, 8.507, 2.546], [9.003, 6.457, 3.015], [4.035, 9.441, 5.08], [0.996, 9.349, 9.517], [4.604, 5.564, 9.037], [3.361, 1.731, 5.429], [7.043, 4.459, 9.883], [9.764, 4.508, 8.971], [0.54, 8.326, 1.933], [5.269, 8.183, 7.341], [4.513, 0.453, 1.133], [9.894, 9.48, 7.205], [1.65, 1.146, 7.613], [4.086, 5.84, 1.595], [7.697, 2.71, 7.784], [6.172, 6.15, 3.54], [1.502, 6.58, 9.989], [9.369, 9.204, 3.949], [3.067, 6.823, 6.114], [5.108, 2.523, 8.975], [3.311, 3.86, 7.368], [5.503, 8.663, 10.244], [7.607, 4.076, 2.371]], "O": [[6.938, 7.081, 8.931], [2.345, 10.251, 3.247], [5.666, 3.632, 4.791], [0.768, 2.867, 0.704], [3.784, 5.065, 4.128], [2.98, 8.47, 0.702], [9.615, 7.299, 8.885], [5.86, 1.3, 6.511], [7.493, 5.377, 7.421], [9.627, 1.496, 6.214], [7.853, 7.657, 6.262], [0.833, 5.465, 4.831], [5.992, 2.474, 1.281], [9.807, 5.0, 1.095], [8.63, 2.677, 0.329], [9.225, 4.038, 6.098], [3.828, 10.128, 8.848], [0.802, 6.089, 7.291], [1.195, 0.035, 5.265], [10.005, 3.617, 3.676], [1.252, 3.128, 5.862], [6.781, 9.684, 4.144], [2.686, 1.575, 10.101], [8.041, 8.878, 1.906], [8.514, 9.317, 9.733], [2.934, 4.058, 10.097], [5.098, 1.031, 3.552], [6.246, 0.271, 8.752], [7.704, 2.314, 4.893], [0.661, 7.887, 5.176], [8.321, 1.128, 2.676], [2.531, 9.014, 7.23], [5.505, 5.879, 6.158], [1.736, 4.986, 2.4]], "Si": [[8.461, 2.591, 6.264], [5.324, 9.261, 8.672], [6.199, 5.924, 9.864], [1.409, 6.62, 5.89], [2.485, 2.486, 6.672], [8.069, 4.287, 8.465], [4.402, 9.181, 1.063], [9.788, 8.938, 8.823], [9.888, 3.735, 0.149], [9.379, 8.019, 2.578], [5.305, 6.844, 2.234], [0.166, 4.033, 5.191], [5.349, 5.166, 4.644], [3.279, 4.695, 2.626], [4.098, 3.84, 8.868], [2.357, 2.786, 0.686], [8.063, 10.036, 3.199], [2.181, 10.068, 8.44], [6.272, 1.754, 7.977], [0.365, 0.464, 6.661], [1.405, 8.176, 0.401], [0.272, 6.057, 8.846], [7.252, 3.41, 0.857], [7.534, 5.741, 2.529], [2.786, 0.3, 4.765], [6.773, 6.884, 7.171], [4.733, 1.794, 2.071], [5.193, 9.603, 3.839], [3.791, 8.354, 6.407]]}}, "structure_relaxed_by_dft": {"cubic_cell_side_angstrom": 10.368, "positions_angstrom": {"Al": [[7.299, 8.339, 0.188], [4.38, 1.127, 9.835], [8.384, 2.741, 3.358], [0.908, 9.266, 3.649], [3.963, 5.612, 7.111], [9.311, 8.454, 5.739], [3.151, 5.898, 0.007], [0.051, 5.191, 2.703], [5.163, 2.038, 5.152]], "N": [[3.417, 2.963, 2.095], [6.695, 6.61, 1.1], [4.927, 8.498, 2.552], [9.004, 6.441, 3.032], [4.037, 9.442, 5.082], [0.99, 9.343, 9.514], [4.602, 5.567, 9.036], [3.361, 1.744, 5.422], [7.039, 4.457, 9.879], [9.763, 4.5, 8.959], [0.546, 8.31, 1.933], [5.26, 8.167, 7.342], [4.502, 0.45, 1.135], [9.887, 9.478, 7.195], [1.646, 1.151, 7.608], [4.099, 5.828, 1.589], [7.694, 2.706, 7.775], [6.177, 6.146, 3.545], [1.506, 6.575, 9.963], [9.367, 9.197, 3.943], [3.059, 6.819, 6.105], [5.114, 2.531, 8.97], [3.313, 3.865, 7.371], [5.488, 8.643, 10.245], [7.598, 4.07, 2.372]], "O": [[6.937, 7.086, 8.927], [2.35, 10.242, 3.238], [5.655, 3.636, 4.811], [0.772, 2.855, 0.698], [3.784, 5.077, 4.122], [2.981, 8.435, 0.697], [9.611, 7.299, 8.879], [5.859, 1.279, 6.512], [7.478, 5.372, 7.42], [9.615, 1.496, 6.18], [7.85, 7.649, 6.251], [0.826, 5.461, 4.804], [5.982, 2.473, 1.289], [9.813, 4.998, 1.096], [8.624, 2.674, 0.323], [9.201, 4.042, 6.076], [3.814, 10.107, 8.853], [0.782, 6.076, 7.265], [1.191, 0.044, 5.253], [9.997, 3.602, 3.664], [1.247, 3.14, 5.869], [6.781, 9.669, 4.135], [2.709, 1.59, 10.074], [8.035, 8.858, 1.904], [8.496, 9.312, 9.724], [2.934, 4.066, 10.1], [5.09, 1.027, 3.556], [6.208, 0.277, 8.771], [7.677, 2.3, 4.879], [0.66, 7.888, 5.16], [8.312, 1.123, 2.661], [2.52, 9.011, 7.225], [5.497, 5.889, 6.162], [1.742, 4.99, 2.386]], "Si": [[8.442, 2.587, 6.249], [5.306, 9.24, 8.675], [6.198, 5.923, 9.86], [1.404, 6.615, 5.872], [2.483, 2.492, 6.669], [8.068, 4.283, 8.461], [4.388, 9.17, 1.068], [9.776, 8.943, 8.815], [9.886, 3.73, 0.147], [9.38, 8.0, 2.58], [5.307, 6.838, 2.239], [0.161, 4.029, 5.179], [5.347, 5.172, 4.648], [3.284, 4.694, 2.62], [4.095, 3.84, 8.87], [2.362, 2.783, 0.687], [8.064, 10.022, 3.191], [2.169, 10.065, 8.439], [6.269, 1.755, 7.975], [0.363, 0.474, 6.652], [1.397, 8.164, 0.399], [0.274, 6.052, 8.831], [7.246, 3.407, 0.858], [7.538, 5.734, 2.531], [2.789, 0.31, 4.761], [6.762, 6.883, 7.168], [4.722, 1.788, 2.073], [5.191, 9.598, 3.838], [3.779, 8.351, 6.4]]}}, "run_times": ["melt and quench on the learned potential PET-MAD-S 1.6 (with VASP's single points, to correct its pressure), 6 runs (97 to 102 atoms): 5,869 to 8,465 s each on 4 vCPUs (AMD EPYC).", "r²SCAN+rVV10 relaxation in VASP, 6 runs (97 to 102 atoms): 220 to 381 s each on 16 vCPUs (AMD EPYC, Intel Xeon).", "r²SCAN response to a field in VASP, 4 runs (97 to 102 atoms): 423 to 864 s each on 16 vCPUs (AMD EPYC, Intel Xeon).", "r²SCAN+rVV10 force constants in VASP, 4 runs (97 to 102 atoms): 305 to 631 s each on 16 vCPUs (AMD EPYC).", "r²SCAN+rVV10 elastic constants in VASP, 6 runs (97 to 102 atoms): 523 to 1,000 s each on 16 vCPUs (AMD EPYC, Intel Xeon).", "HSE06 levels in VASP, 4 runs (97 to 102 atoms): 66 to 94 s each on 16 vCPUs (AMD EPYC, Intel Xeon).", "r²SCAN optical spectrum in VASP, 4 runs (97 to 102 atoms): 380 to 1,043 s each on 16 vCPUs (AMD EPYC)."]}